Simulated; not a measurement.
{"title": "First ligand exchange, on hydroxylated monoclinic ZrO₂(-111), with 4.5 bridging OH per nm²: Si₂Cl₆ binds at O–H and loses Cl as HCl", "sort": "first ligand exchange", "process": "Steps of this sort occur in a precursor's half-cycle of atomic layer deposition. These molecules and this surface are one of many combinations that were calculated for comparison, and need not be a working process.", "equation": "O–H* + Si₂Cl₆ → O–Si(SiCl₃)Cl₂* + HCl", "notation": "A star marks what is bound to the surface. SiCl₃ is trichlorosilyl.", "surface": "hydroxylated monoclinic ZrO₂(-111), with 4.5 bridging OH per nm²", "molecules": ["Si₂Cl₆, hexachlorodisilane (HCDS)", "HCl, hydrogen chloride"], "series": [{"series": "on several surfaces: Si₂Cl₆ binds at X–H and loses Cl as HCl", "what_changes": "the surface", "here": "hydroxylated monoclinic ZrO₂(-111), with 4.5 bridging OH per nm²"}, {"series": "on hydroxylated monoclinic ZrO₂(-111), with 4.5 bridging OH per nm²: a precursor of Si binds at O–H and loses Cl as HCl", "what_changes": "the rest of the precursor", "here": "Si₂Cl₆"}], "method": {"slab": "The slab was cut from the bulk crystal, with 3 trilayers, of which the lowest is held. Water was split on it, at places that were sought with the learned potential PET-MAD and ranked in r²SCAN+rVV10. Its back has the same ending, which is held too. The cell has r²SCAN+rVV10's own lattice constants. Every OH bridges two Zr, whereas half of those on the like face of HfO₂ are terminal, so the two differ in their sites as well as their cation. For this record DFT relaxed all but the 45 held atoms of the slab's 126 (Zr₃₆H₁₂O₇₈), in a periodic cell of 11.97 by 12.18 Å at 114° (1.33 nm²) that is 30 Å high. Any DFT that went into making the slab beforehand, as for its lattice constants, was done in our DFT code, another plane-wave PAW code.", "dft": "Plane-wave PAW DFT in VASP 6.6.1, with a cutoff of 500 eV, the Γ point alone, Gaussian smearing of 0.01 eV and a dipole correction. Each gas is one molecule in a box, at the same cutoff. The PAW datasets are VASP's Cl_h, H_GW, O_GW_new, Si and Zr_sv_GW, whose projectors are applied in real space on slabs. Structures were converged on r²SCAN+rVV10's own forces, to 0.03 eV/Å unless a doubt says otherwise, by our optimiser, in which a learned potential only chooses the next point. Each energy is then a single point from a fresh start, with its total moment held at a whole number. Where a closed shell on a slab had orbitals that polarise easily, or a narrow gap, a start with opposed moments was tried too, and a triplet if that won, if the gap was narrow or, in r²SCAN+rVV10, if one atom had filled and empty levels close together. A molecule with a small gap was tried at other total moments. Other methods began from r²SCAN+rVV10's moments, and on a slab kept an open shell's total. The lowest state is given, and that search can miss a lower one. The values in HSE06-D3(BJ), rev-vdW-DF2 and RPBE are such single points on r²SCAN+rVV10's structures, and not those methods' own minima or saddles. RPBE has no dispersion term, so can put a state that dispersion binds, as it does a large adsorbed molecule, far too high. The values on a finer k-mesh are single points on the same structures. Short launches in RPBE start each run, seed its spins, and print the charges of r²SCAN+rVV10's orbitals, which they then hold still. Their energies and forces, of which VASP can warn, aren't used.", "search": "Paths were searched with the potential PET-MAD (PET-MAD-S 1.6, learned from r²SCAN without spin), with D3(BJ) added. From 12 choices of reacting atoms it relaxed 224 poses with the bonds half made, tried to climb from 35 of them to saddles, and drove the bonds from 20 other starts, and found 15 paths, repeats included. The choices were of these sorts: at an OH bonded to two Zr, with that group's own hydrogen; at an O atom bonded to three Zr, with the proton of a neighbour, an OH bonded to two Zr. A second learned potential made 144 further searches for saddles and relaxed 200 poses of the adsorbed gas. 4 of the lowest paths were then tried in DFT. The record gives one that runs downhill from the gas if there is one, and otherwise the lowest, preferring those without side reactions. Each saddle has a negative curvature in DFT, and was followed down on both sides. A lower path, or another reaction altogether, may exist. Any barrier between the gas and the path's start wasn't searched for in DFT.", "zero_point_terms": "They are harmonic, from the vibrations of 12 atoms at and around the reacting bonds, with all the others held. Each is for r²SCAN+rVV10's own states, and needn't suit a method whose value is between others. DFT's are from central differences of 0.03 Å, which soften the turning of an X–H, so that a free H₂'s or HF's reads up to about 200i cm⁻¹. "}, "known_errors": ["This sort of step missed our check against measurements. Against 4 measured apparent activation energies, of silanes with silica's OH and of water with Al–CH₃, with zero-point terms added, r²SCAN+rVV10 was off by 0.27 eV on average (31% of their mean size), and too low in 2. On the same structures the error was 0.26 eV (30%) in HSE06-D3(BJ), 0.28 eV (33%) in rev-vdW-DF2, 0.48 eV (56%) in RPBE. Of 5 differences over 0.3 eV between those cases, r²SCAN+rVV10 had the right sign in 3, and was off by 0.45 eV (55%) on average. One reference was measured in supercritical CO₂, and one is our slope through two measured rates. No barrier of a metal precursor, or on a nitride, was checked. As a rough test of energies, one molecule's ligand exchanges in r²SCAN+rVV10 released this share of a whole cycle's measured heat, which includes the film's condensation: 72% for Al₂O₃. These checks, and any counts of repeated searches, are from calculations in our DFT code, another code. On our DFT code's structures for 81 cases, VASP's barriers and energies differed from that code's by a mean 0.016 eV in r²SCAN+rVV10 (1.4% of their mean size), by 0.009 eV or less in HSE06-D3(BJ) and RPBE (under 1%), and by 0.031 eV in rev-vdW-DF2 (3%). In the 38 quickest of 64 cases that were repeated whole, r²SCAN+rVV10's values differed by a median 0.013 eV (1%). But three of those searches ended with another path or site, and had values up to fourfold, or 1.5 eV, apart.", "In 97 random steps of this kind, searched with one potential, a second search with twice the tries found a path more than 0.1 eV lower, or one with no barrier, in 16, where barriers averaged 0.9 eV. Three slower ones hadn't ended, and neither search can find a mechanism that wasn't among its routes.", "In our DFT code, a finer k-mesh moved barriers and reaction energies by under 0.01 eV on average (under 1%), and by 0.17 eV at most.", "Energies are electronic ones, extrapolated to no smearing, with no zero-point, thermal or entropy terms and no spin–orbit coupling. They hold for this slab and coverage, and the slab's size wasn't varied for this case."], "doubts": ["Some of these results are doubtful; see the notes after them."], "reacting_bonds": {"site_and_mechanism": "at an OH bonded to two Zr, with that group's own hydrogen", "bonds_to_form": ["H126–Cl133", "Si127–O118"], "bonds_to_break": ["O118–H126", "Si127–Cl133"]}, "outcome": "One saddle was found on the path. After that the atoms had to be dragged into the product's bonding, and fell out of it when they were let go, so the path's end is no minimum. The path's largest rise is from intermediate 1 to the products apart.", "values": [{"quantity": "barrier, for a part of the step", "definition": "The energy of the saddle less that of the adsorbed complex. The path itself starts 0.46 eV above the latter, and no barrier between those two was calculated.", "eV": {"r²SCAN+rVV10": 1.0, "HSE06-D3(BJ)": 0.92, "rev-vdW-DF2": 0.93, "RPBE": 0.95, "r²SCAN+rVV10 on a finer k-mesh": 1.01}, "agreement": "The slab's 3 methods with dispersion span 0.08 eV, or 8% of r²SCAN+rVV10's value.", "zero_point_term_to_add_eV": {"r²SCAN+rVV10": -0.09}}, {"quantity": "saddle's energy from the gas, for a part of the step", "definition": "The energy of the saddle less that of the reactants apart. It's negative where the saddle lies below the gas's level.", "eV": {"r²SCAN+rVV10": -1.51, "HSE06-D3(BJ)": -2.05, "rev-vdW-DF2": -1.26, "RPBE": 0.69, "r²SCAN+rVV10 on a finer k-mesh": -1.5}, "agreement": "The slab's 3 methods with dispersion agree on the sign, and span 0.79 eV, or 52% of r²SCAN+rVV10's value. RPBE, without dispersion, has the opposite sign to r²SCAN+rVV10.", "zero_point_term_to_add_eV": {"r²SCAN+rVV10": -0.06}}, {"quantity": "largest rise", "definition": "Each method's own largest rise from one state to a later one, between the reactants and the products, among the states that it calculated. In r²SCAN+rVV10 it's from intermediate 1 to the products apart.", "eV": {"r²SCAN+rVV10": 1.57, "HSE06-D3(BJ)": 1.6, "rev-vdW-DF2": 1.43, "RPBE": 0.95, "r²SCAN+rVV10 on a finer k-mesh": 1.57}, "agreement": "The slab's 3 methods with dispersion span 0.17 eV, or 11% of r²SCAN+rVV10's value.", "zero_point_term_to_add_eV": {"r²SCAN+rVV10": -0.13}}, {"quantity": "adsorption energy", "definition": "The energy of the adsorbed complex less that of the reactants apart. It's negative where the gas binds. The value includes a change of the surface's own, in which Zr99–O120 parted. Places near the reacting sites were searched, and DFT also began from the lowest pose of a separate search over the whole face. In that state Cl128–Si129 is already 25% longer than in the gas, so the molecule is partly split, and a whole one may bind far less.", "eV": {"r²SCAN+rVV10": -2.51, "HSE06-D3(BJ)": -2.97, "rev-vdW-DF2": -2.19, "RPBE": -0.26, "r²SCAN+rVV10 on a finer k-mesh": -2.51}, "agreement": "The slab's 3 methods with dispersion agree on the sign, and span 0.78 eV, or 31% of r²SCAN+rVV10's value. RPBE, without dispersion, has the same sign as r²SCAN+rVV10.", "zero_point_term_to_add_eV": {"r²SCAN+rVV10": 0.02}}, {"quantity": "reaction energy", "definition": "The energy of the products apart less that of the reactants apart. It's negative where the step releases energy. The surface after was relaxed from this path's end, and may not be in its lowest form.", "eV": {"r²SCAN+rVV10": -1.31, "HSE06-D3(BJ)": -1.84, "rev-vdW-DF2": -1.11, "RPBE": 0.32, "r²SCAN+rVV10 on a finer k-mesh": -1.3}, "agreement": "The slab's 3 methods with dispersion agree on the sign, and span 0.73 eV, or 56% of r²SCAN+rVV10's value. RPBE, without dispersion, has the opposite sign to r²SCAN+rVV10.", "zero_point_term_to_add_eV": {"r²SCAN+rVV10": -0.11}}, {"quantity": "reaction energy to the lowest product found", "definition": "The same equation's energy, to the lowest product of a separate search over sites and conformers, which a learned potential proposed and DFT relaxed. No path to that product was calculated. This case's series take this value. Its route or site, before it relaxed: at an O atom bonded to three Zr, with the proton of a neighbour, an OH bonded to two Zr. In it O113 is bonded to Si127, Zr100, Zr92 and Zr104; O115 is bonded to Si129, Zr92 and Zr105; Si127 is bonded to O113, Cl134, Cl133 and Si129. The surface has also rebuilt (Zr92–O120 formed, and Zr104–O120 and Zr105–O118 parted), which the value includes. It's the lower of the two in r²SCAN+rVV10, but in RPBE the product of the plain reaction energy lies lower.", "eV": {"r²SCAN+rVV10": -1.46, "HSE06-D3(BJ)": -1.93, "rev-vdW-DF2": -1.26, "RPBE": 0.54, "r²SCAN+rVV10 on a finer k-mesh": -1.46}, "agreement": "The slab's 3 methods with dispersion agree on the sign, and span 0.67 eV, or 46% of r²SCAN+rVV10's value. RPBE, without dispersion, has the opposite sign to r²SCAN+rVV10."}], "notes": ["Where two minima follow each other on the path, the saddle between them wasn't located. They can differ in conformation or in bonding.", "No rate is given, since the barrier or the vibrations that were calculated don't support one.", "HSE06-D3(BJ)'s exact exchange is on VASP's coarser grid (PRECFOCK = Fast). "], "states": {"about": "All of these are r²SCAN+rVV10's, unless a key names another method. An atom's number is its place in the cell, and a bonded neighbour is any atom within about 1.3 times the sum of the covalent radii, which at a saddle can be a mere contact. Energies count from the surface before the step, with any arriving gas far away. An imaginary wavenumber is from DFT's curvature along a direction that the optimiser's model gave, so its size is roughly a lower limit. Stiff vibrations are the harmonic ones above 1300 cm⁻¹, of the atoms around the reacting bonds alone. A slab's gap and edges are those of the whole thin slab at its k-points, surface states and underside included, so they aren't the material's own. Where a molecule has no bound empty level, its LUMO is a state of its box. The dipole is the whole cell's, and is positive where its positive end is on top. Bader's charges are from VASP's smooth valence density, in basins that critic2 found, and in tests lay up to 0.23 e from those of our DFT code (about 6% of Si's, and 10% of H's). Bader's charges are left out where their basins were doubtful, and on a slab with covalent bonds between like atoms, where their signs can mislead. Hirshfeld's are on another scale, and are usually several times smaller. ", "in_order": [{"state": "the surface before the step", "is": "a minimum", "lengths_Å": {"O118–H126": 0.97}, "stiff_vibrations_per_cm": [3745], "bonded_neighbours_Å": {"O118": "H126 0.97, Zr98 2.19, Zr105 2.36", "H126": "O118 0.97"}, "bader_charges_e": {"O118": -1.33, "H126": 0.63}, "hirshfeld_charges_e": {"O118": -0.4, "H126": 0.12}, "gap_eV": {"r²SCAN+rVV10": 4.43, "HSE06-D3(BJ)": 5.54}, "band_edges_from_the_vacuum_eV": {"r²SCAN+rVV10": {"highest_filled": -6.53, "lowest_empty": -2.1}, "HSE06-D3(BJ)": {"highest_filled": -7.23, "lowest_empty": -1.69}}, "dipole_e_Å": -0.01}, {"state": "the arriving gas", "is": "a molecule of Si₂Cl₆", "lengths_Å": {"Si127–Cl133": 2.03}, "bonded_neighbours_Å": {"Si127": "Cl134 2.03, Cl132 2.03, Cl133 2.03, Si129 2.33", "Cl133": "Si127 2.03"}, "hirshfeld_charges_e": {"Si127": 0.26, "Cl133": -0.09}, "homo_lumo_gap_eV": {"r²SCAN+rVV10": 6.09, "HSE06-D3(BJ)": 6.83}}, {"state": "the adsorbed complex", "is": "a minimum off the path, the lowest that was found with the gas whole, which may lie at another site", "energy_eV": -2.51, "lengths_Å": {"Si127–Cl133": 2.09, "Si129–O106": 1.73, "Si129–O120": 1.76}, "stiff_vibrations_per_cm": [3745], "bonded_neighbours_Å": {"O106": "Si129 1.73, Zr99 2.29, Zr101 2.35, Zr104 2.52", "O120": "H124 0.97, Si129 1.76, Zr104 2.20", "Si127": "Cl134 2.04, Cl132 2.04, Cl133 2.09, Si129 2.39", "Si129": "O106 1.73, O120 1.76, Cl130 2.21, Cl131 2.25, Cl128 2.54, Si127 2.39", "Cl133": "Si127 2.09"}, "bader_charges_e": {"O106": -1.51, "O120": -1.45, "Si127": 1.92, "Si129": 2.54, "Cl133": -0.74, "sum over the atoms from the gas": 0.04}, "hirshfeld_charges_e": {"O106": -0.41, "O120": -0.28, "Si127": 0.24, "Si129": 0.27, "Cl133": -0.09}, "gap_eV": {"r²SCAN+rVV10": 3.83, "HSE06-D3(BJ)": 4.69}, "dipole_e_Å": -0.85, "other_bonds_since_the_reactants": "Zr99–Cl128, Zr101–Cl130, O106–Si129 and O120–Si129 formed, and Zr99–O120 parted"}, {"state": "the path's start", "is": "a minimum", "energy_eV": -2.05, "lengths_Å": {"H126–Cl133": 2.44, "Si127–O118": 1.76, "O118–H126": 0.97, "Si127–Cl133": 2.21}, "other_bonds_since_the_reactants": "Zr102–Cl128, Zr105–Cl134 and O108–Si127 formed, and Zr105–O118 parted"}, {"state": "the saddle", "is": "a saddle", "energy_eV": -1.51, "lengths_Å": {"H126–Cl133": 1.66, "Si127–O118": 1.69, "O118–H126": 1.11, "Si127–Cl133": 2.99}, "angles_deg": {"O118–H126–Cl133": 151, "Si127–Cl133–H126": 46, "H126–O118–Si127": 101, "Cl133–Si127–O118": 63}, "stiff_vibrations_per_cm": [1718], "bonded_neighbours_Å": {"O118": "H126 1.11, Si127 1.69, Zr98 2.16", "H126": "O118 1.11, Cl133 1.66", "Si127": "O118 1.69, O108 1.70, Cl132 2.21, Cl134 2.34, Si129 2.36", "Cl133": "H126 1.66"}, "bader_charges_e": {"O118": -1.47, "H126": 0.59, "Si127": 2.51, "Cl133": -0.68}, "hirshfeld_charges_e": {"O118": -0.31, "H126": 0.07, "Si127": 0.29, "Cl133": -0.34}, "gap_eV": {"r²SCAN+rVV10": 3.21, "HSE06-D3(BJ)": 4.19}, "dipole_e_Å": -1.14, "other_bonds_since_the_reactants": "Zr102–Cl128, Zr105–Cl134 and O108–Si127 formed, and Zr105–O118 parted"}, {"state": "intermediate 1", "is": "a minimum", "energy_eV": -2.88, "lengths_Å": {"H126–Cl133": 2.01, "Si127–O118": 1.71, "O118–H126": 1.0, "Si127–Cl133": 4.45}, "stiff_vibrations_per_cm": [3065], "bonded_neighbours_Å": {"O118": "H126 1.00, Si127 1.71, Zr98 2.23", "H126": "O118 1.00", "Si127": "O108 1.66, O118 1.71, Cl132 2.19, Cl134 2.28, Si129 2.38", "Cl133": "Zr100 2.64"}, "bader_charges_e": {"O118": -1.48, "H126": 0.67, "Si127": 2.57, "Cl133": -0.73}, "hirshfeld_charges_e": {"O118": -0.28, "H126": 0.11, "Si127": 0.32, "Cl133": -0.24}, "gap_eV": {"r²SCAN+rVV10": 4.18, "HSE06-D3(BJ)": 5.05}, "dipole_e_Å": -0.67, "other_bonds_since_the_reactants": "Zr100–Cl133, Zr105–Cl134 and O108–Si127 formed, and Zr105–O108 and Zr105–O118 parted"}, {"state": "the path's end", "is": "no minimum, but the point to which the atoms were dragged", "energy_eV": -1.56, "lengths_Å": {"H126–Cl133": 1.28, "Si127–O118": 1.63, "O118–H126": 2.66, "Si127–Cl133": 4.69}, "other_bonds_since_the_reactants": "Zr105–Cl134 and O108–Si127 formed, and Zr105–O118 parted"}, {"state": "the surface after the step", "is": "a minimum", "lengths_Å": {"Si127–O118": 1.63}, "bonded_neighbours_Å": {"O118": "Si127 1.63, Zr98 2.05", "Si127": "O118 1.63, O108 1.67, Cl132 2.23, Cl134 2.38, Si129 2.37"}, "bader_charges_e": {"O118": -1.46, "Si127": 2.59}, "hirshfeld_charges_e": {"O118": -0.42, "Si127": 0.29}, "gap_eV": {"r²SCAN+rVV10": 4.01, "HSE06-D3(BJ)": 4.88}, "band_edges_from_the_vacuum_eV": {"r²SCAN+rVV10": {"highest_filled": -6.99, "lowest_empty": -2.98}, "HSE06-D3(BJ)": {"highest_filled": -7.49, "lowest_empty": -2.61}}, "dipole_e_Å": -0.61, "other_bonds_since_the_reactants": "Zr105–Cl134 and O108–Si127 formed, and Zr105–O118 parted"}, {"state": "the leaving gas", "is": "a molecule of HCl", "lengths_Å": {"H126–Cl133": 1.28}, "stiff_vibrations_per_cm": [2974], "bonded_neighbours_Å": {"H126": "Cl133 1.28", "Cl133": "H126 1.28"}, "bader_charges_e": {"H126": 0.3, "Cl133": -0.3}, "hirshfeld_charges_e": {"H126": 0.11, "Cl133": -0.11}, "homo_lumo_gap_eV": {"r²SCAN+rVV10": 7.79, "HSE06-D3(BJ)": 8.3}}]}, "structures": {"about": "Positions in Å of the reacting groups and the atoms that hold them, with the vacuum along +z. The slab is periodic in its plane, so two bonded atoms may be printed a cell apart. The minima and saddles are r²SCAN+rVV10's.", "the path's start": "Zr98 -3.65 9.48 14.37; Zr102 -1.05 6.94 14.52; Zr105 -0.50 11.10 14.79; O108 -1.61 9.07 15.53; O118 -3.40 10.30 16.40; H126 -4.02 10.73 17.00; Si127 -2.13 9.41 17.22; Cl128 -0.03 6.49 17.27; Si129 -0.44 8.21 18.40; Cl130 1.46 9.04 18.66; Cl131 -0.94 7.50 20.24; Cl132 -3.27 7.50 17.37; Cl133 -3.01 10.10 19.13; Cl134 -0.81 11.35 17.35", "the saddle": "Zr98 -3.68 9.48 14.35; Zr102 -1.04 6.92 14.47; Zr105 -0.48 11.12 14.78; O108 -1.54 8.91 15.44; O118 -3.41 10.11 16.39; H126 -3.88 10.46 17.34; Si127 -2.09 9.25 17.01; Cl128 -0.06 6.49 17.45; Si129 -0.54 8.25 18.48; Cl130 1.31 9.14 18.75; Cl131 -1.21 7.78 20.33; Cl132 -3.31 7.48 17.52; Cl133 -3.87 10.61 18.99; Cl134 -0.96 11.27 17.34", "the surface after the step": "Zr98 -3.69 9.48 14.43; Zr102 -1.02 6.89 14.44; Zr105 -0.48 11.12 14.79; O108 -1.43 8.81 15.43; O118 -3.41 9.93 16.41; Si127 -2.09 9.14 16.93; Cl128 -0.02 6.40 17.58; Si129 -0.50 8.23 18.44; Cl130 1.37 9.12 18.68; Cl131 -1.15 7.94 20.35; Cl132 -3.28 7.40 17.66; Cl134 -1.05 11.23 17.38"}, "notes_on_the_results": {"doubts": ["The path's start lies 0.46 eV above the adsorbed complex. No path up to it was converged, so a higher saddle may lie there. Or a much easier way may start from that complex."]}, "run_times": ["search for the step's paths with the learned potential PET-MAD and D3(BJ) (134 atoms): 12,582 s on 16 vCPUs (AMD EPYC).", "first guesses at the step's saddles with the learned potential PET-MAD and D3(BJ) (134 atoms): 632 s on 16 vCPUs (AMD EPYC).", "searches for saddles and their ends with a learned potential, and not DFT, 3 runs (134 atoms): 40 to 531 s each on one shared H100.", "turning groups about their bonds, with no energies: 3 s on 4 vCPUs (AMD EPYC).", "relaxations with a learned potential, and not DFT, 2 runs (132 to 134 atoms): 31 to 35 s each on one shared H100.", "checks of the proposed structures with the learned potential PET-MAD and D3(BJ), 2 runs (134 atoms): 114 to 443 s each on 8 vCPUs (AMD EPYC, Intel Xeon).", "r²SCAN+rVV10 relaxation in VASP, with the learned potential PET-MAD choosing the steps, 11 runs (126 to 134 atoms): 492 to 2,867 s each on 32 vCPUs (AMD EPYC, Intel Xeon).", "r²SCAN+rVV10 single point in VASP, after a rough start in RPBE, 21 runs (126 to 134 atoms): 363 to 1,021 s each on 32 vCPUs (AMD EPYC, Intel Xeon).", "r²SCAN+rVV10 relaxation of a molecule in VASP, with the learned potential PET-MAD choosing the steps, 2 runs (2 to 8 atoms): 51 to 668 s each on 8 vCPUs (AMD EPYC).", "r²SCAN+rVV10 single point of a molecule in VASP, after a rough start in RPBE, 4 runs (2 to 8 atoms): 38 to 175 s each on 8 vCPUs (AMD EPYC).", "r²SCAN+rVV10 search for saddles and their ends in VASP, with the learned potential PET-MAD choosing the steps (134 atoms): 23,820 s on 32 vCPUs (AMD EPYC).", "search for the lowest product with the learned potential PET-MAD and D3(BJ) (134 atoms): 683 s on 16 vCPUs (Intel Xeon).", "rev-vdW-DF2 single point in VASP, after a rough start in RPBE, 6 runs (126 to 134 atoms): 282 to 480 s each on 16 vCPUs (Intel Xeon).", "RPBE single point in VASP, after a rough start in RPBE, 6 runs (126 to 134 atoms): 277 to 396 s each on 16 vCPUs (AMD EPYC, Intel Xeon).", "HSE06-D3(BJ) single point in VASP, after a rough start in RPBE, 6 runs (126 to 134 atoms): 1,164 to 1,685 s each on 32 vCPUs (AMD EPYC, Intel Xeon).", "rev-vdW-DF2 single point of a molecule in VASP, after a rough start in RPBE, 2 runs (2 to 8 atoms): 37 to 82 s each on 8 vCPUs (AMD EPYC).", "RPBE single point of a molecule in VASP, after a rough start in RPBE, 2 runs (2 to 8 atoms): 20 to 45 s each on 8 vCPUs (AMD EPYC).", "HSE06-D3(BJ) single point of a molecule in VASP, after a rough start in RPBE, 2 runs (2 to 8 atoms): 28 to 70 s each on 8 vCPUs (AMD EPYC).", "r²SCAN+rVV10 force constants by finite differences in VASP, 5 runs (126 to 134 atoms): 3,626 to 18,350 s each on 32 vCPUs (AMD EPYC, Intel Xeon).", "r²SCAN+rVV10 force constants by finite differences in VASP, 2 runs (2 to 8 atoms): 197 to 2,089 s each on 8 vCPUs (AMD EPYC)."]}